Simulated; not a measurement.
{"material": "rock-salt MgO with 2 Ge for Mg and 2 Mg vacancies in 16 formula units, in the lowest arrangement found, stress-free", "wanted": "its permittivity, soft modes and gap, as a capacitor's dielectric", "series": ["rock-salt MgO with 2 M for Mg and 2 Mg vacancies in 16 formula units, in the lowest arrangement found, stress-free: M changes", "rock-salt MgO with n times 1 Ge for Mg and 1 Mg vacancy, in the lowest arrangement found, stress-free: the share changes"], "method": "Plane-wave PAW DFT in VASP 6.6.1 (a patched build, r10), at 0 K and without spin, in a neutral periodic cell, Mg₁₂Ge₂O₁₆. It has a cutoff of 600 eV, mostly the GW potentials, a correction for Pulay stress, and 16 k-points, moved a quarter of a step off Γ. The learned potential PET-MAD relaxed all 31 distinct arrangements of the added and missing atoms. It then searched for distortions from 205 shaken starts, and PBEsol relaxed its lowest 2 minima and went on from the lowest. The arrangements had two searches, of which the second and longer favoured symmetric ones, and replaced the first only if PBEsol put it 3 meV per formula unit lower. Each functional relaxed the atoms and the lattice itself, and went on downhill wherever a vibration at Γ was unstable, alone or with a strain, whose stiffness was taken from the learned potential. So only distortions with this cell's period were tried. Force constants are by central differences: along all 87 directions in PBEsol, and along the soft and polar ones (9 in r²SCAN+rVV10 and 7 in the LDA) in the others, with PBEsol's between the rest. Optical permittivities and Born charges are by perturbation theory, which VASP doesn't have for meta-GGAs. So each permittivity that is labelled r²SCAN+rVV10 has that functional's structure and forces, but PBEsol's optical part and Born charges on that structure. For fields of 1 MV/cm, the atoms are relaxed at fixed strain under the field's forces on their zero-field Born charges, with the symmetry that the field leaves. Gaps are on a finer mesh through Γ. A hybrid's is for the r²SCAN+rVV10 structure, as PBEsol's gap there plus the hybrid's change from it on a coarse mesh. The dielectric-dependent hybrid is PBE0 with its share of exact exchange set to 1 over PBEsol's mean optical permittivity there. In r²SCAN+rVV10 the force on an atom of Ge has a numerical ripple as it crosses the real-space grid. That was measured by sliding the whole crystal rigidly, at one k-point, and taken off the force constants, though some of it remains in the structure and in the values in a field. ", "definitions": "Permittivities are relative and at fixed strain, for one domain with classical ions at 0 K, and have no part from moving walls, hopping defects or carriers. a, b and c are the conventional axes of the ideal rock-salt structure, as this cell deforms them. Where it shears them, values along a, b and c are along the three perpendicular directions that lie nearest to them. A mean is a third of the trace. A numerical range is for every force constant being 0.1 eV/Å² stiffer or softer, and a permittivity is given as over a value where a direction that carries a dipole is too flat to resolve. The permittivity between two fields is the change in electric displacement over the change in field, each applied to the relaxed cell. An axis's soft mode is the lowest transverse vibration that gives at least a tenth of the ions' permittivity along it, or else the one that gives most. Where several give about a tenth, a slight change in the forces can change which that is. A negative frequency is an imaginary one. A polar distortion is one that allows a polarisation which the ions on their ideal sites wouldn't, and may be only a dopant's off-centring. Shifts are from the nearest ideal sites, less the anions' mean shift. Their polarisation has no part from the electrons, and includes that of the atoms that move around a dopant or vacancy, which isn't ferroelectricity. Space groups hold within 0.012 Å, and coordinations are Hoppe's effective ones. A cell's framework is the bonds of the cations on Mg's sites, up to 1.3 times each one's mean length. The cell counts as its phase while it keeps most of the ideal framework's bonds, gains few others, and keeps roughly its shape, so it may be tilted, distorted, or rebuilt around a dopant.", "known_errors": ["Against measurements, where the first method is judged by marks that were set beforehand. In these checks alone, a cell with any polar distortion counts as having a 1/ε of 0, since none of the measured crystals is ferroelectric.", "1/ε of rock-salt oxides at room temperature, in r²SCAN+rVV10, PBEsol and the LDA: 4 values are off by a mean 20%, 32% and 29%, or with signs −18%, −32% and −27% (mark 20%). That passes.", "1/ε between undoped oxides or their axes, in r²SCAN+rVV10, PBEsol and the LDA: 20 changes are off by 23%, 24% and 26% of their mean size (mark 50%); the sign is right in 20, 20 and 20 of 20 (mark 80%). That passes. Scored again afterwards, with each polar cell's own permittivity: 20 changes are off by 24%, 26% and 26% of their mean size; the sign is right in 20, 19 and 20 of 20.", "1/ε with doping or alloying, in rutile, perovskites and MgO, where Al in rutile has only a sign, in r²SCAN+rVV10, PBEsol and the LDA: 7 changes are off by 132%, 122% and 136% of their mean size (mark 50%); the sign is right in 8, 5 and 7 of 10 (mark 80%). That misses. Scored again afterwards, with each polar cell's own permittivity: 7 changes are off by 62%, 72% and 63% of their mean size; the sign is right in 8, 6 and 7 of 10.", "The permittivity in a field has no check against measurements for such oxides.", "Undoped oxides' soft modes at room temperature, in r²SCAN+rVV10, PBEsol and the LDA: 11 values are off by a mean 17%, 27% and 15%, or with signs −14%, −27% and −9% (mark 15%). That misses.", "Undoped oxides' lattice constants at room temperature, in r²SCAN+rVV10, PBEsol and the LDA: 12 values are off by a mean 0.2%, 0.3% and 1.2%, or with signs −0.2%, −0.3% and −1.2% (mark 0.5%). That passes.", "Undoped oxides' optical permittivity, which for the first method is PBEsol's on its structure, in r²SCAN+rVV10, PBEsol and the LDA: 7 values are off by a mean 15%, 16% and 15%, or with signs 15%, 16% and 15% (mark 10%). That misses.", "Undoped oxides' gaps, mostly optical ones, in HSE06, the dielectric-dependent hybrid, r²SCAN+rVV10, PBEsol and the LDA: 18 values are off by a mean 8%, 6%, 29%, 42% and 40%, or with signs −2.6%, 3.0%, −29%, −42% and −40% (mark 10%); 11 changes are off by 38%, 20%, 38%, 48% and 43% of their mean size (mark 50%); the sign is right in 10, 11, 10, 9 and 10 of 11 (mark 80%). That passes.", "Measured films of about Mg₁₃Be₃O₁₆ have a permittivity of 18 (Lee and others), nearly twice MgO's, which this method misses: r²SCAN+rVV10 gives about 9.6, against MgO's 9.5.", "A finer k-mesh moved a soft mode's force constant by up to 0.1 eV/Å² in rutile, anatase and SrTiO₃, which is about 3% of a permittivity of 100, and 30% of one of 1,000. Equivalent axes can differ by as much. Four cases were repeated whole on finer meshes, which moved their gaps by under 1%.", "In the first 63 repeats in Quantum ESPRESSO, with other potentials, PBEsol's 1/ε differed by a median 3%. Soft crystals differed more: KTaO₃'s permittivity was about 330 here and 2,500 there, and BaO's 109 and 75.", "A doped cell is one arrangement, and not an average over them. So the arrangement, and the cell's shape, can decide the sign of a change, and of a trend with the share.", "The learned potential slightly favours polar forms. Of the first 135 cells that were searched again from another seed, two ended lower, by 1 and 4 meV per formula unit. "], "doubts": ["Some of these results are doubtful; see the notes after them."], "static_permittivity_along_a_b_c": {"r²SCAN+rVV10": [110, 9.05, 9.05], "PBEsol": [22.8, 9.51, 9.51], "LDA": [131, 9.13, 9.13]}, "mean_static_permittivity": {"r²SCAN+rVV10": 42.7, "PBEsol": 13.9, "LDA": 49.9}, "optical_permittivity_along_a_b_c": {"PBEsol on the r²SCAN+rVV10 structure": [3.38, 3.26, 3.26], "PBEsol": [3.39, 3.27, 3.27], "LDA": [3.34, 3.22, 3.22]}, "along a (the most polarisable axis in PBEsol)": {"static_permittivity's_numerical_range": {"r²SCAN+rVV10": [92.5, 137], "PBEsol": [22.3, 23.3], "LDA": [107, 171]}, "permittivity_between_fields_of_±1_MV_per_cm": {"r²SCAN+rVV10": 64.0, "PBEsol": 86.3, "LDA": 52.3}, "polarisation_gained_in_each_field_uC_per_cm2": {"PBEsol": [13.46, 1.66], "LDA": [4.54, 4.54]}, "energy_stored_in_each_field_J_per_cm3": {"r²SCAN+rVV10": [1.25, 1.58], "PBEsol": [0.77, 0.79], "LDA": [1.56, 1.56]}}, "soft_mode_along_a_b_c_per_cm": {"r²SCAN+rVV10": [51, 350, 350], "PBEsol": [128, 315, 315], "LDA": [47, 324, 324]}, "its_share_of_the_ions'_permittivity": {"r²SCAN+rVV10": [0.94, 0.21, 0.21], "PBEsol": [0.61, 0.11, 0.11], "LDA": [0.95, 0.12, 0.12]}, "the_cell's_lowest_and_highest_optical_vibration_per_cm": {"PBEsol": [128, 645]}, "gap_eV": {"r²SCAN+rVV10": 3.74, "PBEsol": 2.99, "LDA": 3.2, "HSE06": 4.86, "dielectric-dependent hybrid": 6.15}, "dielectric-dependent_hybrid's_share_of_exact_exchange": 0.303, "space_group": {"r²SCAN+rVV10": "P4mm, with a polar distortion", "PBEsol": "P4mm, with a polar distortion", "LDA": "P4/mmm"}, "a_b_c_A": {"r²SCAN+rVV10": [4.111, 4.204, 4.204], "PBEsol": [4.151, 4.222, 4.222], "LDA": [4.086, 4.182, 4.182]}, "angles_deg": {"r²SCAN+rVV10": [90.0, 90.0, 90.0], "PBEsol": [90.0, 90.0, 90.0], "LDA": [90.0, 90.0, 90.0]}, "volume_per_formula_unit_A3": {"r²SCAN+rVV10": 18.17, "PBEsol": 18.5, "LDA": 17.86}, "mean_polar_shift_of_Mg_along_a_b_c_A": {"r²SCAN+rVV10": [-0.004, 0.0, 0.0], "PBEsol": [-0.011, 0.0, 0.0], "LDA": [0.0, 0.0, 0.0]}, "polarisation_of_the_ions'_shifts_by_formal_charges_uC_per_cm2": {"r²SCAN+rVV10": 1.8, "PBEsol": 4.9, "LDA": 0.0}, "what_explains_them_in_r²SCAN+rVV10": {"by_element": {"Mg": {"mean_bond_A": 2.086, "shortest_bond_A": 1.975, "coordination": 5.8, "largest_shift_A": 0.13, "mean_PBEsol_born_charge_along_a_b_c_e": [1.94, 1.99, 1.99]}, "Ge": {"mean_bond_A": 1.897, "shortest_bond_A": 1.861, "coordination": 5.6, "largest_shift_A": 0.03, "mean_PBEsol_born_charge_along_a_b_c_e": [4.58, 3.27, 3.27]}, "O": {"largest_shift_A": 0.24, "mean_PBEsol_born_charge_along_a_b_c_e": [-2.03, -1.9, -1.9]}}, "framework's_bonds": {"ideal": 84, "lost": 0, "new": 0}, "valence_edge": {"over_the_mean_potential_at_the_oxygen_cores_eV": 122.36, "elements'_shares": {"O": 0.97}}, "conduction_edge": {"over_the_mean_potential_at_the_oxygen_cores_eV": 126.11, "elements'_shares": {"O": 0.48, "Ge": 0.43, "Mg": 0.1}}}, "changes": {"from": "rock-salt MgO, stress-free", "1000 over the mean static permittivity": {"r²SCAN+rVV10": -82.3, "PBEsol": -27.3, "LDA": -86.2, "methods_agree_on_the_sign": "yes"}, "the permittivity between fields of ±1 MV/cm along the most polarisable axis": {"r²SCAN+rVV10": 54.53, "PBEsol": 76.2, "LDA": 42.9, "methods_agree_on_the_sign": "yes"}, "the gap, in eV": {"r²SCAN+rVV10": -2.01, "PBEsol": -1.66, "LDA": -1.84, "HSE06": -1.8, "dielectric-dependent hybrid": -1.96, "methods_agree_on_the_sign": "yes"}}, "r²SCAN+rVV10_structure": {"cell_A": [[4.111, 4.204, 4.204], [4.111, 4.204, -4.204], [-4.111, 4.204, -4.204]], "fractional_positions": {"Mg": "0.2500 0.0002 0.7498; 0.0151 0.2348 0.2501; 0.0151 0.9999 0.0152; 0.0151 0.7348 0.7501; 0.0151 0.4999 0.5152; 0.4849 0.2650 0.7501; 0.2500 0.5002 0.2498; 0.4849 0.9999 0.4850; 0.7500 0.0002 0.2498; 0.7500 0.5002 0.7498; 0.4849 0.7650 0.2501; 0.4849 0.4999 0.9850", "Ge": "0.7500 0.2467 0.5033; 0.7500 0.7467 0.0033", "O": "0.9713 0.0290 0.4997; 0.9713 0.2503 0.7210; 0.9713 0.5290 0.9997; 0.5287 0.9716 0.9997; 0.2500 0.0000 0.2500; 0.5287 0.4716 0.4997; 0.9713 0.7503 0.2210; 0.2500 0.5000 0.7500; 0.2500 0.2502 0.4998; 0.5287 0.2503 0.2784; 0.7500 0.0020 0.7480; 0.5287 0.7503 0.7784; 0.2500 0.7502 0.9998; 0.7500 0.5020 0.2480; 0.7500 0.2502 0.9998; 0.7500 0.7502 0.4998"}}, "notes_on_the_results": {"doubts": ["In the LDA a vibration that carries a dipole is so soft that the static permittivity along a (the most polarisable axis in PBEsol) is uncertain by more than 20%.", "The functionals differ more than twofold on the static permittivity along a (the most polarisable axis in PBEsol).", "The cell has a polar distortion in r²SCAN+rVV10 and PBEsol but not in the LDA, so their static permittivities lie on opposite sides of a polar instability.", "In r²SCAN+rVV10 and PBEsol a field of 1 MV/cm seems to switch the cell to another polarisation or form, which may even lie slightly lower, so the permittivity between the fields includes that jump, and may not be reversible.", "In r²SCAN+rVV10 the cell is polar, so its permittivity may be a frozen ferroelectric's, and far from that at room temperature."]}, "run_times": ["a search with the learned potential PET-MAD (30 atoms): 79 s on 16 vCPUs (Intel Xeon).", "a search with the learned potential PET-MAD (30 atoms): 96 s on 32 vCPUs (Intel Xeon).", "PBEsol relaxation in VASP, 3 runs (30 atoms): 109 to 205 s each on 32 vCPUs (AMD EPYC).", "PBEsol forces on displaced atoms in VASP, 2 runs (30 atoms): 287 to 394 s each on 32 vCPUs (AMD EPYC, Intel Xeon).", "r²SCAN+rVV10 relaxation in VASP (30 atoms): 1,231 s on 32 vCPUs (Intel Xeon).", "PBEsol permittivity and Born charges by perturbation theory in VASP, 2 runs (30 atoms): 572 to 812 s each on 32 vCPUs (Intel Xeon).", "r²SCAN+rVV10 forces on displaced atoms in VASP, 3 runs (30 atoms): 429 to 542 s each on 32 vCPUs (AMD EPYC, Intel Xeon).", "r²SCAN+rVV10 forces on a crystal that slides across the grid in VASP (30 atoms): 221 s on 32 vCPUs (Intel Xeon).", "r²SCAN+rVV10 relaxation under constant forces in VASP, 2 runs (30 atoms): 1,059 to 1,225 s each on 32 vCPUs (Intel Xeon).", "r²SCAN+rVV10 levels on a fine mesh in VASP (30 atoms): 181 s on 32 vCPUs (AMD EPYC).", "PBEsol relaxation under constant forces in VASP, 2 runs (30 atoms): 118 to 416 s each on 32 vCPUs (AMD EPYC).", "PBEsol levels on a fine mesh in VASP, 2 runs (30 atoms): 95 to 106 s each on 32 vCPUs (AMD EPYC, Intel Xeon).", "LDA relaxation in VASP (30 atoms): 351 s on 32 vCPUs (AMD EPYC).", "LDA forces on displaced atoms in VASP, 2 runs (30 atoms): 57 to 163 s each on 32 vCPUs (Intel Xeon).", "LDA permittivity and Born charges by perturbation theory in VASP (30 atoms): 436 s on 32 vCPUs (Intel Xeon).", "LDA relaxation under constant forces in VASP (30 atoms): 231 s on 32 vCPUs (AMD EPYC).", "LDA levels on a fine mesh in VASP (30 atoms): 131 s on 32 vCPUs (AMD EPYC).", "HSE06 single point in VASP (30 atoms): 500 s on 32 vCPUs (AMD EPYC).", "dielectric-dependent hybrid single point in VASP (30 atoms): 721 s on 32 vCPUs (AMD EPYC)."]}